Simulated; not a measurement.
{"material": "amorphous Ge₂₂Si₉Sb₅Te₆₄", "family": "selector and phase-change alloys", "design": {"base": "Te", "second": "Si", "second_percent": 9, "third": "Sb", "third_percent": 5, "fourth": "Ge", "fourth_percent": 22}, "nominal_atomic_percent": {"Ge": 22.0, "Sb": 5.0, "Si": 9.0, "Te": 64.0}, "method": "One cell of this glass, which learned potentials quenched from the melt and DFT then relaxed. One cell's values scatter about the glass's. The melts were cooled under a load, which was chosen to bring six trial glasses near their measured densities. So fast a quench leaves more disorder than a real glass has, and the composition may really crystallise or unmix. VASP then calculated the cells in r²SCAN+rVV10 at one k-point, without spin. A cell counts as relaxed if no force is over 0.15 eV/Å. A learned potential proposes how the ions follow a strain or a field, and directions in which it slides are pinned. That can leave one cell's modulus a fifth too high. The moduli are Voigt's averages, an upper bound. Neighbours are counted within 0.4 Å of the sum of their covalent radii but not across four-membered rings, and their means are over the atoms. The mean bond length averages each kind of bond's median. The formation energy is from the elements' crystals and molecules, whose runs had their own cutoff and k-meshes, with no correction. The electrons' responses are plain r²SCAN's. The spectrum is of independent electrons on a finer mesh, with the empty bands raised by HSE06's shift. Tauc's line is fitted where α is 100,000 to 400,000 per cm. The index is at 1550 nm, from that spectrum alone. The index leaves out the defects' absorption, below the Tauc gap or under 0.25 eV in r²SCAN. A nearly gapless cell's index can be a fifth from the others'.", "check_against_measurements": {"summary": "Against measurements on chalcogenide films and glasses, this method's mean error, and its root-mean-square error in a change, were: density 3% low and 4% (32 cases, and 1 with no value); Young's modulus 14% low and 20% (32 cases); index 7% high and 11% (18 cases); dielectric constant κ 4% high and 24% (8 cases, and 2 with no value); Tauc gap 22% low and 29% (27 cases). Over amorphous materials of all sorts, they were 1% high and 2% for 50 bond lengths, and 1% high and 13% for 53 coordination numbers. Between like materials the Tauc gap did no better than predicting no change. There were too few cases to judge dielectric constant κ. No formation energy or thermal conductivity was compared.", "properties": {"density": {"bar": "met", "least_change_taken_as_resolved": "10%"}, "Young's modulus": {"bar": "missed, with an error in a change of 20%, against a bar of 13% and 44% for predicting no change", "least_change_taken_as_resolved": "22%"}, "refractive index": {"bar": "missed, with an error in a change of 11%, against a bar of 3.5% and 22% for predicting no change", "least_change_taken_as_resolved": "13%"}, "mean bond length": {"bar": "missed, with an error in a change of 2.7% among films, against a bar of 2% and 22% for predicting no change", "least_change_taken_as_resolved": "4%"}, "mean coordination number": {"bar": "missed, with an error in a change of 13% (15% among films), against a bar of 10% and 69% for predicting no change", "least_change_taken_as_resolved": "17%"}}, "failed": {"Tauc gap, between like materials": "an error in a change of 29%, against a bar of 9% and 24% for predicting no change"}}, "atoms_in_the_cell": {"Ge": 22, "Sb": 4, "Si": 9, "Te": 63}, "density_g_per_cm3": 5.209, "youngs_modulus_gpa": 24.252, "mean_coordination": 2.796, "mean_bond_length_angstrom": 2.67, "formation_energy_ev_per_atom": 0.042, "static_dielectric_constant": 28.942, "refractive_index": 4.357, "tauc_gap_ev": 0.547, "bulk_modulus_gpa": 17.924, "shear_modulus_gpa": 9.514, "electronic_dielectric_constant": 16.24, "hse06_gap_between_levels_at_gamma_ev": 0.693, "failures": [], "structure_from_the_learned_potential": {"cubic_cell_side_angstrom": 14.797, "positions_angstrom": {"Ge": [[0.814, 5.563, 10.534], [4.614, 7.298, 5.388], [1.589, 7.139, 13.855], [13.64, 14.611, 4.554], [9.697, 0.07, 0.229], [11.013, 12.47, 12.305], [6.842, 7.693, 8.1], [5.352, 8.466, 14.566], [9.012, 14.347, 4.55], [7.824, 10.68, 5.695], [11.532, 9.281, 10.467], [2.541, 4.118, 11.549], [0.108, 9.139, 11.329], [11.555, 1.788, 14.655], [12.559, 6.487, 8.324], [8.248, 8.871, 12.013], [0.786, 11.717, 2.842], [9.259, 1.739, 8.058], [3.602, 4.658, 7.474], [6.624, 13.783, 7.279], [3.976, 0.922, 9.045], [14.154, 8.395, 2.046]], "Sb": [[8.248, 2.335, 12.19], [7.759, 6.701, 2.248], [11.243, 2.945, 5.302], [0.692, 7.67, 7.015]], "Si": [[12.572, 4.94, 2.528], [2.285, 1.118, 5.165], [4.135, 13.076, 3.553], [13.112, 0.328, 11.694], [3.638, 12.862, 11.625], [7.357, 3.04, 0.812], [2.151, 1.188, 2.853], [0.668, 0.528, 11.452], [14.742, 10.936, 4.991]], "Te": [[9.564, 7.521, 4.926], [5.625, 9.567, 12.023], [5.271, 12.029, 13.35], [11.793, 1.289, 7.773], [11.847, 2.476, 12.042], [1.616, 7.176, 1.688], [7.766, 0.777, 1.836], [11.433, 0.476, 3.385], [1.304, 13.089, 12.625], [4.663, 0.285, 11.558], [1.246, 0.783, 9.076], [9.182, 12.809, 6.864], [3.366, 11.738, 9.406], [4.539, 3.474, 9.962], [14.076, 4.303, 8.902], [6.193, 5.514, 6.628], [6.183, 11.749, 9.042], [6.86, 10.407, 1.015], [2.235, 7.519, 9.48], [2.27, 6.163, 5.119], [12.509, 10.042, 12.738], [6.323, 4.313, 2.72], [14.755, 1.848, 5.752], [1.517, 2.262, 13.066], [10.317, 12.601, 1.44], [7.534, 0.471, 9.452], [12.829, 13.953, 13.908], [13.247, 12.588, 6.143], [8.365, 2.009, 5.603], [4.181, 0.184, 1.852], [7.335, 6.721, 14.218], [3.679, 5.654, 13.337], [9.61, 10.025, 3.751], [13.417, 5.236, 4.847], [11.966, 13.625, 10.027], [1.84, 10.207, 6.487], [12.215, 6.998, 1.064], [0.104, 11.555, 10.109], [9.292, 10.634, 10.161], [1.784, 3.533, 2.103], [10.485, 5.185, 7.047], [6.534, 12.722, 4.067], [6.861, 6.927, 10.571], [0.22, 14.282, 2.269], [8.58, 14.348, 12.755], [1.998, 9.581, 13.138], [9.231, 8.715, 7.494], [13.5, 8.763, 4.578], [4.253, 2.486, 5.894], [3.215, 10.995, 2.438], [9.494, 3.785, 14.414], [9.286, 10.604, 14.479], [11.211, 6.729, 10.63], [14.259, 6.173, 12.7], [8.939, 4.117, 9.079], [5.617, 8.345, 3.184], [4.964, 9.257, 7.124], [13.983, 10.771, 1.029], [10.184, 4.263, 2.818], [13.838, 3.023, 1.324], [2.785, 13.493, 5.686], [13.198, 9.882, 8.465], [5.829, 2.846, 13.656]]}}, "structure_relaxed_by_dft": {"cubic_cell_side_angstrom": 14.9, "positions_angstrom": {"Ge": [[0.851, 5.618, 10.66], [4.606, 7.244, 5.411], [1.638, 7.197, 14.04], [13.74, 14.664, 4.625], [10.03, 0.15, 0.086], [11.237, 12.545, 12.239], [6.9, 7.72, 8.085], [5.301, 8.561, 14.42], [9.051, 14.385, 4.434], [7.901, 10.596, 5.804], [11.548, 9.254, 10.595], [2.616, 4.205, 11.679], [14.869, 9.159, 11.628], [11.537, 2.247, 14.685], [12.698, 6.563, 8.419], [8.4, 8.909, 12.022], [0.753, 11.747, 2.868], [9.158, 1.836, 8.174], [3.597, 4.702, 7.608], [6.508, 13.87, 7.008], [4.121, 0.941, 9.249], [14.126, 8.399, 2.072]], "Sb": [[8.613, 2.268, 11.873], [7.675, 6.695, 2.301], [11.338, 2.879, 5.273], [0.679, 7.648, 7.118]], "Si": [[12.507, 4.891, 2.482], [2.244, 1.098, 5.326], [4.063, 13.14, 3.708], [13.41, 0.414, 11.933], [3.612, 12.989, 11.755], [7.568, 3.138, 0.509], [2.177, 1.228, 3.007], [0.844, 0.603, 11.723], [14.834, 10.91, 5.009]], "Te": [[9.676, 7.49, 4.88], [5.782, 9.603, 11.851], [5.633, 12.23, 13.202], [11.685, 1.203, 8.283], [12.186, 2.593, 12.113], [1.524, 7.188, 1.766], [7.952, 0.887, 1.537], [11.545, 0.377, 3.412], [1.352, 13.197, 12.854], [4.772, 0.262, 11.89], [1.346, 0.847, 9.337], [9.14, 12.921, 6.815], [3.36, 11.937, 9.498], [4.602, 3.55, 10.078], [14.278, 4.388, 8.936], [6.232, 5.493, 6.669], [6.096, 11.879, 8.883], [6.582, 10.789, 0.791], [2.238, 7.573, 9.573], [2.219, 6.118, 5.213], [12.344, 9.919, 12.978], [6.241, 4.258, 2.352], [14.806, 1.703, 6.027], [1.775, 2.332, 13.299], [10.346, 12.742, 1.426], [7.381, 0.727, 9.677], [12.949, 13.902, 13.958], [13.34, 12.591, 6.144], [8.426, 1.919, 5.654], [4.262, 0.188, 2.101], [7.483, 7.018, 14.372], [3.773, 5.759, 13.48], [9.325, 9.951, 3.58], [13.47, 5.136, 4.762], [12.545, 13.874, 9.936], [1.771, 10.219, 6.598], [12.122, 7.019, 1.101], [14.803, 11.68, 10.417], [9.364, 10.617, 10.099], [1.772, 3.495, 2.233], [10.733, 5.192, 7.016], [6.42, 12.733, 4.426], [6.896, 6.986, 10.623], [0.266, 14.351, 2.391], [8.969, 14.421, 12.693], [1.96, 9.667, 13.334], [9.393, 8.673, 7.405], [13.502, 8.789, 4.611], [4.211, 2.391, 6.18], [3.231, 11.057, 2.528], [9.73, 4.225, 14.474], [9.214, 10.818, 14.614], [11.237, 6.688, 10.67], [14.393, 6.254, 12.841], [8.946, 4.316, 8.996], [5.448, 8.238, 3.115], [4.969, 9.262, 7.084], [14.032, 10.798, 1.063], [10.163, 4.097, 3.0], [13.747, 3.014, 1.211], [2.764, 13.555, 5.854], [13.282, 9.943, 8.696], [6.231, 3.103, 13.282]]}}, "run_times": ["melt and quench on a learned NEP in LAMMPS, and an anneal on PET-MAD-S 1.6, 6 runs (98 to 102 atoms): 970 to 1,013 s each on 4 vCPUs (AMD EPYC).", "r²SCAN+rVV10 relaxation in VASP, 6 runs (98 to 102 atoms): 536 to 1,387 s each on 16 vCPUs (AMD EPYC).", "r²SCAN response to a field in VASP, 4 runs (98 to 102 atoms): 1,825 to 3,833 s each on 16 vCPUs (AMD EPYC, Intel Xeon).", "r²SCAN+rVV10 force constants in VASP, 4 runs (98 to 102 atoms): 504 to 871 s each on 16 vCPUs (AMD EPYC, Intel Xeon).", "r²SCAN+rVV10 elastic constants in VASP, 6 runs (98 to 102 atoms): 1,169 to 2,777 s each on 16 vCPUs (AMD EPYC).", "HSE06 levels in VASP, 4 runs (98 to 102 atoms): 219 to 332 s each on 16 vCPUs (AMD EPYC, Intel Xeon).", "r²SCAN optical spectrum in VASP, 4 runs (98 to 102 atoms): 504 to 813 s each on 16 vCPUs (AMD EPYC, Intel Xeon)."]}